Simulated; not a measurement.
{"formula": "La2Si4CN6", "space_group": "Pnma", "property": "spin–orbit splittings at the band edges", "method": {"name": "r²SCAN with spin–orbit coupling", "program": "dft", "known_error": "In our tests on 11 semiconductors with no atom heavier than tellurium, r²SCAN's split-off energies were typically 5% under the measured ones (in Carrier and Wei, arXiv:cond-mat/0403409), while its gaps are usually too narrow, and its spin splittings have had only one test against measurement (Sakano et al., arXiv:1205.3005)."}, "notes": ["The bands, and so the gap, were made self-consistent with spin–orbit coupling, with no atom moved.", "The crystal has an inversion, which with time reversal keeps every level twofold, so no band's spins are split.", "The remaining notes are on the crystal's structure and ground state.", "The gap in r²SCAN is typically 20 to 30% too narrow, by our tests."], "values": {"r²SCAN_gap_without_the_coupling_eV": 2.74, "r²SCAN_gap_with_the_coupling_eV": 2.74, "valence_top_at": "Γ", "conduction_bottom_at": "Γ", "valence_spin_splitting_meV": 0, "valence_spin_splitting_coefficient_α_eV_Å": 0, "conduction_spin_splitting_meV": 0, "conduction_spin_splitting_coefficient_α_eV_Å": 0}, "structure": {"cell": {"a": 10.179, "b": 6.014, "c": 10.551}, "sites": [["La", "4c", 0.05, 0.25, 0.1047], ["La", "4c", 0.4089, 0.25, 0.0612], ["Si", "4c", 0.0172, 0.25, 0.7399], ["Si", "4c", 0.2972, 0.25, 0.5758], ["Si", "8d", 0.2275, 0.0037, 0.3305], ["C", "4c", 0.2047, 0.25, 0.7369], ["N", "4c", 0.2693, 0.25, 0.2545], ["N", "4c", 0.4648, 0.25, 0.6069], ["N", "8d", 0.0548, 0.5206, 0.3335], ["N", "8d", 0.2225, 0.51, 0.9871]], "relaxed_in": "r²SCAN", "starting_structure": "a calculated one from the Materials Project"}, "ground_state": {"method": "r²SCAN", "program": "dft", "energy_above_hull_meV_per_atom": 0, "magnetic_order": "none"}, "notes_on_the_results": {"notes": ["Without the coupling, neither edge is a threefold level that lies clear of the other bands, so no split-off energy is given."]}, "run_times": {"this_property": ["r²SCAN+SOC single point with band energies (52 atoms, 16 k-points, with a search for the band edges over many further k-points): 64 s on 16 vCPUs (AMD EPYC)."]}}